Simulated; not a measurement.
{"formula": "MgZn3Se4", "space_group": "P-43m", "property": "a dopant's or impurity's charge states, levels and formation energy", "of": {"defect": "interstitial Ni"}, "series": ["Guests between the atoms in MgZn3Se4 (P-43m)", "Ni between the atoms in different crystals"], "results": {"r²SCAN": {"method": {"name": "r²SCAN supercell at one k-point, searched from several starting structures in PBEsol, corrected for its size, and set against HSE06's band edges, with the energies of the states that are stable or nearly so from a larger supercell of 96 atoms", "program": "VASP 6.6.1 for the supercells and the alignment of the band edges, and our DFT code for the host's permittivities, gap in HSE06 and competing phases, with our own scripts for the search, the relaxations and the size correction", "known_error": "As it's run here, against 10 measured levels of interstitials (all in Si or Ge), this method was 0.08 eV off on average, or 7% of the gap (18% at worst), where guessing mid-gap is 27% off. Any that it didn't find in the gap (2) count as at its edge. That passed our mark. The tests of the method as it's run here weren't blind: the calculation, and our rules for which values count, were refined after results on those cases had been seen, though nothing was fitted to them. Formation energies were checked only for 8 interstitial 3d metals in Si, and were 0.43 eV (16%) from measured ones on average, and mostly too low.", "formation_energies": "They are VASP's, all lowered by 0.03 eV, which is our DFT code's difference from it on single points at a charge of +1, each with its own elements. That is because VASP's PAW files here are lighter."}, "values": {"host_band_gap_in_HSE06_eV": 2.64, "stable_charges": [2, 1, 0], "transition_levels": [{"charges": "+2/+1", "above_valence_band_eV": 0.47, "below_conduction_band_eV": 2.17}, {"charges": "+1/0", "above_valence_band_eV": 1.51, "below_conduction_band_eV": 1.13}], "formation_energy_with_fermi_level_at_valence_band_top_eV": {"+3": 0.58, "+2": -0.07, "+1": 0.4, "0": 1.92, "-1": 5.43}, "formation_energy_with_fermi_level_in_mid_gap_eV": 1.72, "growth_for_these_energies": {"favours_the_defect": "most", "chemical_potentials_from_elements_at_0_K_eV": {"Ni": 0.0}, "in_equilibrium_with": ["elemental Ni"]}, "unpaired_electrons": {"+2": 2, "+1": 1, "0": 0}, "capture_of_a_carrier": {"charge_before": 0, "captures": "hole", "zero_phonon_line_eV": 1.51, "relaxation_energy_eV": 0.32, "mean_phonon_energy_meV": 25, "huang_rhys_factor": 12.8, "classical_barrier_to_nonradiative_capture_eV": 1.11, "emission_peak_if_radiative_eV": 1.19, "emission_width_at_300_K_eV": 0.31}}, "bader_charges": {"method": "Bader's partition of r²SCAN's density in our DFT code, on VASP's structures and spins, in units of e. They are usually much smaller than formal charges.", "by_the_cell's_charge": {"+2": {"guest": 0.63, "nearest_neighbours": [{"element": "Zn", "count": 2, "mean_charge": 0.85, "in_the_perfect_crystal": 0.84}, {"element": "Se", "count": 4, "mean_charge": -0.98, "in_the_perfect_crystal": -1.04}]}, "+1": {"guest": 0.35, "nearest_neighbours": [{"element": "Zn", "count": 3, "mean_charge": 0.82, "in_the_perfect_crystal": 0.84}, {"element": "Se", "count": 3, "mean_charge": -0.98, "in_the_perfect_crystal": -1.04}]}, "0": {"guest": 0.05, "nearest_neighbours": [{"element": "Zn", "count": 3, "mean_charge": 0.79, "in_the_perfect_crystal": 0.84}, {"element": "Se", "count": 3, "mean_charge": -1.01, "in_the_perfect_crystal": -1.04}]}}}, "second_code": {"method": "Our DFT code repeated the stable states in r²SCAN as single points on VASP's structures and spins, with its own PAW files and its own energies of the elements. It then searched each for a lower electronic state, with the spin free and the atoms held. The structures, the band edges, any change in a larger supercell and any hydrogen-like estimate are taken from the first calculation, so those aren't checked.", "levels_above_valence_band": {"(+2/+1)": {"VASP_eV": 0.47, "dft_eV": 0.49, "difference_as_percent_of_the_gap": 0.8}, "(+1/0)": {"VASP_eV": 1.51, "dft_eV": 1.56, "difference_as_percent_of_the_gap": 1.6}}, "formation_energy_from_the_elements_in_mid_gap": {"VASP_eV": 1.75, "dft_eV": 1.72, "difference_as_percent": -1.5}, "search_by_charge": {"+2": "It found no state more than 0.05 eV lower.", "+1": "It found no state more than 0.05 eV lower.", "0": "It found no state more than 0.05 eV lower."}}, "g0w0": {"method": "Our DFT code ran G₀W₀ from r²SCAN, without spin–orbit coupling, on the host's own cell, with a k-mesh of 3×3×3, and on the defect's closed shells, with the supercell's 48 sites and one k-point. A closed shell's quasiparticle gives the level with the atoms held, and our own code corrects that for the cell's size, taking its charge as a point. VASP's energy of the relaxation that follows is added where an electron leaves, and subtracted where one arrives. A level that takes several electrons at once is the mean of its steps. These levels weren't converged in the cell's size or checked against measurements, and a d or f level can depend strongly on the functional from which G₀W₀ starts.", "host's_gap_eV": 3.07, "levels": {"(+1/0)": {"r²SCAN's_level_as_percent_of_HSE06's_gap": 57, "G₀W₀'s_level_above_its_valence_band_eV": 2.0, "as_percent_of_its_gap": 65, "steps": [{"from_charge": 0, "to_charge": 1, "G₀W₀'s_level_with_the_atoms_held_eV": 1.67, "r²SCAN's_relaxation_energy_eV": 0.32}]}}}}, "HSE06": {"method": {"name": "HSE06 supercell at one k-point, with the atoms relaxed from where r²SCAN left them after a search in PBEsol, and also from where the other hybrid did, and corrected for its size, with r²SCAN's changes of energy in a larger supercell of 96 atoms", "program": "Our DFT code, after the semilocal runs in VASP 6.6.1, with our own scripts for the search, the relaxations and the size correction", "known_error": "As it's run here, against 9 measured levels of interstitials (all in Si or Ge), this method was 0.13 eV off on average, or 12% of the gap (28% at worst), where guessing mid-gap is 26% off. Any that it didn't find in the gap (2) count as at its edge. That missed our pass mark, since it lacked over a fifth of the levels. It gave no value for 1 more. The tests of the method as it's run here weren't blind: the calculation, and our rules for which values count, were refined after results on those cases had been seen, though nothing was fitted to them."}, "values": {"host_band_gap_eV": 2.64, "stable_charges": [2, 1, 0], "transition_levels": [{"charges": "+2/+1", "above_valence_band_eV": 0.3, "below_conduction_band_eV": 2.34}, {"charges": "+1/0", "above_valence_band_eV": 2.12, "below_conduction_band_eV": 0.52}], "capture_of_a_carrier": {"charge_before": 0, "captures": "hole", "zero_phonon_line_eV": 2.12, "relaxation_energy_eV": 0.47, "mean_phonon_energy_meV": null, "huang_rhys_factor": null, "classical_barrier_to_nonradiative_capture_eV": null, "emission_peak_if_radiative_eV": 1.65, "emission_width_at_300_K_eV": null}}}, "DD-RSH-CAM": {"method": {"name": "DD-RSH-CAM supercell at one k-point, with the atoms relaxed from where r²SCAN left them after a search in PBEsol, and also from where the other hybrid did, and corrected for its size, with r²SCAN's changes of energy in a larger supercell of 96 atoms", "program": "Our DFT code, after the semilocal runs in VASP 6.6.1, with our own scripts for the search, the relaxations and the size correction", "known_error": "As it's run here, against 9 measured levels of interstitials (all in Si or Ge), this method was 0.23 eV off on average, or 20% of the gap (54% at worst), and mostly too high, where guessing mid-gap is 26% off. Any that it didn't find in the gap (2) count as at its edge. That missed our pass mark, since it lacked over a fifth of the levels. It gave no value for 1 more. The tests of the method as it's run here weren't blind: the calculation, and our rules for which values count, were refined after results on those cases had been seen, though nothing was fitted to them."}, "values": {"host_band_gap_eV": 3.37, "stable_charges": [2, 1, 0], "further_charges_may_be_stable": true, "transition_levels": [{"charges": "+2/+1", "above_valence_band_eV": 1.56, "below_conduction_band_eV": 1.81}, {"charges": "+1/0", "above_valence_band_eV": null, "below_conduction_band_eV": null}], "capture_of_a_carrier": {"charge_before": 2, "captures": "electron", "zero_phonon_line_eV": 1.81, "relaxation_energy_eV": 0.39, "mean_phonon_energy_meV": null, "huang_rhys_factor": null, "classical_barrier_to_nonradiative_capture_eV": null, "emission_peak_if_radiative_eV": 1.42, "emission_width_at_300_K_eV": null}}}}, "agreement": "The functionals r²SCAN, HSE06 and DD-RSH-CAM agree that this defect can turn positive (a donor level), and that it is stable at a charge of +2, +1 and 0. A level counts here however deep it is, and needn't dope the crystal. Further charges may be stable in DD-RSH-CAM. Of the levels that can be compared, (+2/+1) differs most: r²SCAN, HSE06 and DD-RSH-CAM put it 18%, 11% and 46% of the way up their gaps, and differ by 35% of the gap. Levels that aren't settled in DD-RSH-CAM are left out of this comparison, and may differ more. These results aren't independent: the hybrids start from r²SCAN's structures and spins, or from each other's, and try no other charge, and r²SCAN takes HSE06's band edges.", "formation_energy_from_the_elements_in_mid_gap": {"about": "The guest comes from its element at 0 K, and any atom that it replaces returns to its own, so no compound limits their chemical potentials. The Fermi level is in the middle of HSE06's gap, and each method has its own lowest charge there. The elements have r²SCAN's structures and magnetic orders in each method, but for weak moments and moves worth under 0.05 eV, and any change that r²SCAN found in a larger supercell is added in each. Unless it's noted otherwise, the r²SCAN and rev-vdW-DF2 values are VASP's, shifted by our DFT code's difference from it on single points in r²SCAN. The HSE06 value comes from the same code and supercells as its levels, with no dispersion forces. The rev-vdW-DF2 value comes from single points in VASP on r²SCAN's structures and spins, at each charge within 0.5 eV of the lowest in r²SCAN. HSE06's and rev-vdW-DF2's formation energies haven't been checked against measurements. The charge in mid-gap is +1 in r²SCAN, +1 in HSE06, 0 in rev-vdW-DF2. HSE06's value rests on elemental Ni, and a hybrid is poorly suited to a magnetic metal.", "r²SCAN": {"program": "VASP, shifted towards our DFT code", "charge": 1, "energy_eV": 1.72}, "HSE06": {"program": "our DFT code", "charge": 1, "energy_eV": 0.87, "by_charge_with_fermi_level_at_valence_band_top_eV": {"+2": -0.74, "+1": -0.45, "0": 1.68}}, "rev-vdW-DF2": {"program": "VASP, shifted towards our DFT code", "charge": 0, "energy_eV": 1.79}, "agreement": {"on_the_sign": "they agree", "spread_eV": 0.92, "spread_as_percent_of_the_mean_size": 63}}, "explaining_quantities": {"about": "These are for the first supercell, and the charges that came out stable, except those whose energy is only an estimate. Each functional relaxes from the last one's structure, and stops once it's predicted to gain under 8 meV more (16 in r²SCAN, after its first step), so distances may be a few hundredths of an Å off its own minimum, or still the last one's. One k-point can split bonds that should be equal, by as much as 6% for a soft centre in a narrow gap, and so a splitting of that size doesn't show a real distortion. A guest's move off its site may be false too. Orbitals are Kohn–Sham ones at the supercell's one k-point, which misses the band edges, and count from that functional's own valence-band top with no correction for the cell's charge, so they aren't transition levels. The nearest atoms needn't all be bonded.", "host_band_edges_on_r²SCAN's_structure_with_the_mean_potentials_aligned": {"r²SCAN": {"valence_band_top_eV": 0.0, "conduction_band_bottom_eV": 2.12}, "HSE06": {"valence_band_top_eV": -0.35, "conduction_band_bottom_eV": 2.29}}, "host_static_permittivity_in_r²SCAN_principal_values": [8.8, 8.8, 8.8], "r²SCAN": {"moments_and_shares": "within VASP's atomic spheres", "by_charge": {"+2": {"nearest_atoms_Å": {"Se": [2.43, 2.44, 2.47, 2.48], "Zn": [2.86, 2.95, 3.03], "Mg": [3.04]}, "largest_move_of_a_host_atom_Å": 0.21, "the_cell's_moment_μB": 2, "moment_on_the_guest_μB": 1.35, "highest_filled_orbital": {"eV": -0.37, "percent_on_the_guest": 27}, "lowest_empty_orbital": {"eV": 0.58, "percent_on_the_guest": 74}}, "+1": {"nearest_atoms_Å": {"Se": [2.3, 2.36, 2.36], "Zn": [2.58, 2.58, 2.63]}, "largest_move_of_a_host_atom_Å": 0.16, "the_cell's_moment_μB": 1, "moment_on_the_guest_μB": 0.79, "highest_filled_orbital": {"eV": 0.49, "percent_on_the_guest": 92}, "lowest_empty_orbital": {"eV": 1.3, "percent_on_the_guest": 79}}, "0": {"no_atom_moved_in_this_functional": true, "nearest_atoms_Å": {"Se": [2.36, 2.36, 2.36], "Zn": [2.46, 2.47, 2.47]}, "largest_move_of_a_host_atom_Å": 0.14, "the_cell's_moment_μB": 0, "highest_filled_orbital": {"eV": 1.32, "percent_on_the_guest": 79}, "lowest_empty_orbital": {"eV": 3.39, "percent_on_the_guest": 11}}}}, "HSE06": {"moments_and_shares": "Hirshfeld's and Voronoi's, in our DFT code", "by_charge": {"+2": {"nearest_atoms_Å": {"Se": [2.43, 2.44, 2.46, 2.47], "Zn": [2.89, 2.98, 3.04]}, "largest_move_of_a_host_atom_Å": 0.21, "the_cell's_moment_μB": 2, "moment_on_the_guest_μB": 1.54, "highest_filled_orbital": {"eV": -0.5, "percent_on_the_guest": 1}, "lowest_empty_orbital": {"eV": 1.61, "percent_on_the_guest": 69}}, "+1": {"nearest_atoms_Å": {"Se": [2.46, 2.46, 2.47, 2.48], "Zn": [2.93, 2.95, 2.96, 2.97, 2.97, 2.97]}, "largest_move_of_a_host_atom_Å": 0.1, "the_cell's_moment_μB": 1, "moment_on_the_guest_μB": 0.94, "highest_filled_orbital": {"eV": 0.18, "percent_on_the_guest": 57}, "lowest_empty_orbital": {"eV": 3.5, "percent_on_the_guest": 62}}, "0": {"nearest_atoms_Å": {"Se": [2.36, 2.36, 2.37], "Zn": [2.47, 2.47, 2.47]}, "largest_move_of_a_host_atom_Å": 0.11, "the_cell's_moment_μB": 0, "highest_filled_orbital": {"eV": 1.13, "percent_on_the_guest": 59}, "lowest_empty_orbital": {"eV": 4.03, "percent_on_the_guest": 9}}}}, "DD-RSH-CAM": {"moments_and_shares": "Hirshfeld's and Voronoi's, in our DFT code", "by_charge": {"+2": {"nearest_atoms_Å": {"Se": [2.46, 2.47, 2.48, 2.49], "Zn": [2.98, 3.01, 3.04, 3.06], "Mg": [3.06, 3.06]}, "largest_move_of_a_host_atom_Å": 0.2, "the_cell's_moment_μB": 2, "moment_on_the_guest_μB": 1.84, "highest_filled_orbital": {"eV": -0.52, "percent_on_the_guest": 0}, "lowest_empty_orbital": {"eV": 3.94, "percent_on_the_guest": 56}}, "+1": {"nearest_atoms_Å": {"Se": [2.46, 2.48, 2.48, 2.48], "Zn": [2.94, 2.96, 2.97, 2.97, 2.98, 2.99]}, "largest_move_of_a_host_atom_Å": 0.12, "the_cell's_moment_μB": 1, "moment_on_the_guest_μB": 0.98, "highest_filled_orbital": {"eV": -0.12, "percent_on_the_guest": 40}, "lowest_empty_orbital": {"eV": 4.72, "percent_on_the_guest": 3}}}}}, "structure": {"host": {"relaxed_in": "r²SCAN", "relaxed_by": "our DFT code", "cell": {"a": 5.738}, "sites": [["Mg", "1a", 0, 0, 0], ["Zn", "3c", 0, 0.5, 0.5], ["Se", "4e", 0.2562, 0.2562, 0.2562]], "starting_structure": "an ordered model of a disordered alloy, made by putting other elements into a structure from the Materials Project or the Crystallography Open Database and relaxing it with the learned potential PET-OMat"}, "defect_in_r²SCAN": {"supercell_vectors_Å": [[-5.738, -5.738, 5.738], [-5.738, 5.738, 5.738], [-5.738, 0.0, -11.475]], "the_16_nearest_atoms_from_the_guest_by_charge_Å": {"+2": [["Se", -1.43, 1.34, 1.44], ["Se", 1.41, 1.32, -1.49], ["Se", 1.37, -1.52, 1.37], ["Se", -1.35, -1.51, -1.43], ["Zn", 0.01, 2.86, -0.04], ["Zn", 0.03, -0.12, 2.95], ["Zn", -0.02, -0.11, -3.03], ["Mg", -3.03, -0.12, -0.03], ["Mg", 3.04, -0.11, -0.03], ["Zn", 0.01, -3.09, -0.03], ["Se", 1.43, 4.14, 1.44], ["Se", -1.42, 4.15, -1.51], ["Se", 1.42, 1.37, 4.24], ["Se", -1.42, 1.38, -4.31], ["Se", -1.39, -1.59, 4.26], ["Se", 1.4, -1.59, -4.33]], "+1": [["Se", -1.97, -0.84, -0.84], ["Se", 0.91, -0.83, 2.01], ["Se", 0.9, 2.02, -0.83], ["Zn", -0.47, -2.47, 0.59], ["Zn", -0.47, 0.6, -2.46], ["Zn", 2.51, 0.56, 0.54], ["Se", -1.92, 1.97, 1.98], ["Zn", -3.43, 0.6, 0.6], ["Zn", -0.54, 3.48, 0.6], ["Zn", -0.53, 0.6, 3.48], ["Mg", 2.35, -2.28, -2.29], ["Se", 0.93, -3.81, -0.86], ["Se", 0.92, -0.85, -3.82], ["Se", 3.88, -0.85, -0.86], ["Se", -1.91, 1.98, -3.81], ["Se", -1.9, -3.83, 1.96]], "0": [["Se", 0.77, 2.09, -0.78], ["Se", 0.75, -0.78, 2.1], ["Se", -2.1, -0.77, -0.76], ["Zn", 2.31, 0.59, 0.61], ["Zn", -0.6, -2.32, 0.59], ["Zn", -0.61, 0.59, -2.32], ["Se", -2.08, 2.07, 2.08], ["Zn", -0.66, 3.49, 0.66], ["Zn", -3.52, 0.65, 0.66], ["Zn", -0.67, 0.65, 3.52], ["Mg", 2.17, -2.17, -2.17], ["Se", 3.78, -0.79, -0.78], ["Se", 0.78, -0.79, -3.78], ["Se", 0.79, -3.78, -0.79], ["Se", 3.72, 2.01, 2.02], ["Se", -2.02, 2.01, -3.72]]}}}, "notes": {"on all the methods": ["Charges from +4 to −2 were calculated, in a supercell of 48 atoms whose images lie 9.9 Å apart. There, at one mean-value k-point, away from Γ, VASP relaxed 133 defect structures with PBEsol, and then, with r²SCAN, the best at each charge that the defect held. A relaxation stops, often at its first step in the second functional, once it is predicted to gain under 4 meV more in the first or 8 meV in the second (16 after its first step), and that gain is counted. One that runs out of steps may have up to 50 meV left. The size correction (after Kumagai and Oba) uses a static permittivity of 8.8. Of the structures in PBEsol, 72 began from random places, at charges of +2, +1 and 0. An earlier best structure at each such charge was also relaxed further in PBEsol, towards a tolerance of 0.2 meV. Where PBEsol left other forms near the best there, the lowest few were relaxed in r²SCAN too. Last, twelve in PBEsol began from the best structure of a nearby charge. That stage found no clearly lower state that is counted.", "Only its likeliest places and some random ones were calculated, so a lower one may have been missed.", "A guest that takes a host atom's site, and leaves that atom between the others, can count as this defect too, but the search often misses such forms. The values aren't compared with those of the two as separate defects, which may cost less.", "Only the nearest neighbours are listed, so longer bonds may be left out.", "Every value leaves out spin–orbit coupling, which in r²SCAN narrows the host's gap by 0.12 eV (6%).", "The host was relaxed with its symmetry kept. On a coarser k-mesh that both codes took, VASP's gap with the supercell's PAW files differs from our DFT code's in HSE06 by −0.017 eV (−0.7%), and in DD-RSH-CAM by −0.040 eV (−1.2%).", "DD-RSH-CAM's share of exact exchange comes from the electronic permittivity in r²SCAN, and wasn't made self-consistent. Fitted to the screening in the random-phase approximation on r²SCAN's bands, its inverse range is 1.21 Å⁻¹.", "The search can still miss a lower structure. In 91 settled defects of a random sample, twelve further random starting structures at each charge that they held lowered the least energy at some Fermi level by over 0.1 eV in 11, in r²SCAN's first supercell. The median of those falls was 0.4 eV (17% of the gap), and the largest 1.9 eV. Counting unstable charges too, 27 of 424 states fell by over 0.1 eV. This record's search had one more round than was tested there, and how often that still misses a structure wasn't measured.", "To scale any error here, 0.1 eV is 3.8% of this crystal's gap in HSE06. The tests and other runs of ours that the methods' notes cite mostly used earlier builds of the programs."], "on r²SCAN": ["Aligned by the mean electrostatic potential, HSE06's valence-band top lies 0.35 eV below r²SCAN's, and its conduction-band bottom 0.17 eV above r²SCAN's, whose gap is 2.12 eV with the supercell's settings. Unless it is said below, a deep level stays put while those edges move, so its depth changes by that edge's shift.", "With r²SCAN, VASP also relaxed the states that are stable or nearly so in a larger supercell, of 96 atoms whose images lie 14.1 Å apart, and corrected them likewise. That changed their energies by +0.02 eV at +2, −0.03 eV at +1 and −0.02 eV at 0. The results include those changes, while the structures and the relaxation that follows a capture are the first cell's. Any other charge takes the change of the nearest one that was repeated. Counting from the valence-band top, the first cell alone gave (+2/+1) at 0.52 eV; (+1/0) at 1.51 eV.", "At a charge of +2, with two unpaired electrons and 77% of the atoms' spin on one Ni, it has 4 Se at 2.43 to 2.48 Å and 2 Zn at 2.86 to 2.95 Å. At a charge of +1, with one unpaired electron and 85% of the atoms' spin on one Ni, it has 3 Se at 2.30 to 2.36 Å and 3 Zn at 2.58 to 2.63 Å. At a charge of 0, it has 3 Se at 2.36 Å and 3 Zn at 2.47 Å.", "At a charge of 0 the defect can capture a hole from the valence-band top, which frees 1.51 eV. The atoms then move, by 2.3 amu^½ Å in mass-weighted distance, and give 0.32 eV to phonons, so the emission peaks at 1.19 eV. Of that relaxation, 0.11 eV is the correction for the cell's size, mostly for the ions' polarisation beyond it. The motion and its forces are only those within the cell. By the forces that set off that motion, the phonons' mean energy is 25 meV, and so the Huang–Rhys factor is 13. That makes the band 0.21 eV wide at half its height in the cold, and 0.31 eV at 300 K. The two states' parabolas cross 1.1 eV up, which is the classical barrier to capture without light. Any error in HSE06's gap passes into these energies. Stiff modes rule the phonons' mean energy, so the Huang–Rhys factor is a lower bound. This isn't the light of a transition within Ni's own d or f shells, which wasn't calculated. In our tests of an earlier version of this method in GaN, emission peaks were 0.15 to 0.9 eV too low, or 4 to 26% of its gap.", "Where Ni has a partly filled d or f shell, its levels are less sure, since r²SCAN misplaces such a shell.", "With the Fermi level at the valence-band top, the formation energy is 9.00 eV at a charge of −2. By these runs that charge is never stable, and in a larger cell the defect may not keep it.", "No formation energy is given at a charge of +4, where the spin that lay lowest in PBEsol had some of its charge in a band, so that the one that was kept may be an excited state.", "With the Fermi level less than 0.03 eV above the valence-band top its energy is below zero, so it would form until it had pushed the Fermi level back.", "The size correction reaches 1.9 eV in the first supercell, so the energy at a charge of +3 is less sure. HSE06 often makes so wide a gap too narrow, by a few tenths of an eV or, in the widest, by over 2 eV, so levels may lie further from one edge or both than is given, and one just inside the true gap may be missed. The edges' error also passes into the formation energies of charged states, and of those with a shallow or localised carrier.", "The chemical potentials rest on energies at 0 K in r²SCAN, by our DFT code, of the elements, the host and any competing phases, each relaxed within its symmetry and searched for lower magnetic states in small cells. Those phases were picked from lists of known and predicted crystals by earlier calculations and learned potentials' estimates, so one may have been missed. Unmeasured cells that seem to be only the host with a little of the guest weren't counted."], "on HSE06": ["Our DFT code then relaxed the perfect cell and nine of the defect's structures in HSE06, on the same lattice. The perfect cell's atoms hardly moved. The valence-band top and the gap of 2.64 eV are HSE06's by our DFT code for the crystal's own cell, whose atoms were relaxed likewise, but on a k-mesh and with its symmetry kept. That hardly changed the gap.", "At each structure's end our DFT code searched for a lower electronic state, with the net spin free. The atoms were held in that search, so it can miss a state that is lower only once they have moved. At a charge of +4 the state that counts is that search's, with opposed moments and no net spin, and lies 0.16 eV below the state with no net spin from which the search began, which is part of its gain on relaxing.", "At a charge of +1 the defect was also relaxed from the structure and spin that it has in DD-RSH-CAM, which gave the state that counts, whose gain on relaxing is from there.", "With r²SCAN, VASP also relaxed the states that are stable or nearly so in a larger supercell, of 96 atoms whose images lie 14.1 Å apart, and corrected them likewise. That changed their energies by +0.02 eV at +2, −0.03 eV at +1 and −0.02 eV at 0. HSE06 wasn't run in that cell, and its energies at those charges are given the same changes. Any other charge takes the change of the nearest one that was repeated.", "As the Fermi level rises through the gap, the defect's charge goes from +2 to +1, then 0. (+2/+1) lies 0.30 eV above the valence-band top and 2.34 eV below the conduction-band bottom. (+1/0) lies 2.12 eV above the valence-band top and 0.52 eV below the conduction-band bottom. No negative state was found to be stable in the gap.", "Counting from the valence-band top, the study from r²SCAN's energies, in the same gap, has (+2/+1) at 0.47 eV; (+1/0) at 1.51 eV.", "At a charge of +2, with two unpaired electrons and 77% of the atoms' spin on one Ni, it has 4 Se at 2.43 to 2.47 Å and 1 Zn at 2.89 Å. At a charge of +1, with one unpaired electron and 93% of the atoms' spin on one Ni, it has 4 Se at 2.47 Å and 6 Zn at 2.93 to 2.97 Å. At a charge of 0, it has 3 Se at 2.36 Å and 3 Zn at 2.47 Å.", "The defect's own relaxation in HSE06 gained 0.21 eV at +4, 0.03 eV at +3, 0.01 eV at +2, 0.01 eV at +1, 0.01 eV at 0, 0.01 eV at −1 and 0.02 eV at −2.", "At a charge of 0 the defect can capture a hole from the valence-band top, which frees 2.12 eV. The atoms then move, by 8.2 amu^½ Å in mass-weighted distance, and give 0.47 eV to phonons, so the emission peaks at 1.65 eV. Of that relaxation, 0.12 eV is the correction for the cell's size, mostly for the ions' polarisation beyond it. The motion and its forces are only those within the cell. Any error in HSE06's gap passes into these energies. So this capture's relaxation may include a step from one well to another, which one pair of parabolas doesn't describe, and no phonon energy, Huang–Rhys factor, barrier or width is given. This isn't the light of a transition within Ni's own d or f shells, which wasn't calculated. This hybrid's light, as it's calculated here, wasn't checked against measurement.", "Where Ni has a partly filled d or f shell, its levels are less sure, since its starting structures and spins come from semilocal functionals, and a hybrid too can misplace such a shell. That near the valence-band top, and at so high a charge, (+2/+1) may not lie in the gap at all, given the error of the correction for the cell's size.", "HSE06 often makes so wide a gap too narrow, by a few tenths of an eV or, in the widest, by over 2 eV, so levels may lie further from one edge or both than is given, and one just inside the true gap may be missed."], "on DD-RSH-CAM": ["Our DFT code then relaxed the perfect cell and ten of the defect's structures in DD-RSH-CAM, on the same lattice. The perfect cell's atoms moved by up to 0.02 Å, which gained 0.03 eV, and the defect's structures were given the same moves beforehand. The valence-band top and the gap of 3.37 eV are DD-RSH-CAM's by our DFT code for the crystal's own cell, whose atoms were relaxed likewise, but on a k-mesh and with its symmetry kept. That widened the gap by 0.01 eV. DD-RSH-CAM's share of exact exchange falls from 100% at short range to 17% at long range, which is the inverse of the crystal's electronic permittivity, and is half way between at 0.4 Å.", "At each structure's end our DFT code searched for a lower electronic state, with the net spin free. The atoms were held in that search, so it can miss a state that is lower only once they have moved. At a charge of 0 the state that counts is that search's, with opposed moments and no net spin, and lies 0.38 eV below the state with no net spin from which the search began, which is part of its gain on relaxing. At a charge of −1 the state that counts is that search's, with one unpaired electron, and lies 0.53 eV below the state with one unpaired electron from which the search began, which is part of its gain on relaxing. At a charge of −2 the state that counts is that search's, with opposed moments and no net spin, and lies 0.43 eV below the state with no net spin from which the search began, which is part of its gain on relaxing.", "At a charge of +1 the defect was also relaxed from the structure and spin that it has in HSE06, which gave no clearly lower state that it holds tightly. At a charge of 0 the defect was also relaxed from the structure and spin that it has in HSE06, which gave no clearly lower state that it holds tightly.", "With r²SCAN, VASP also relaxed the states that are stable or nearly so in a larger supercell, of 96 atoms whose images lie 14.1 Å apart, and corrected them likewise. That changed their energies by +0.02 eV at +2, −0.03 eV at +1 and −0.02 eV at 0. DD-RSH-CAM wasn't run in that cell, and its energies at those charges are given the same changes. Any other charge takes the change of the nearest one that was repeated.", "As the Fermi level rises through the gap, the defect's charge goes from +2 to +1, then 0. (+2/+1) lies 1.56 eV above the valence-band top and 1.81 eV below the conduction-band bottom. (+1/0) isn't settled: at a charge of 0, a further electron may well be held like the one before it, but this method can't show by how much. It isn't known whether the defect can turn negative.", "Counting from the valence-band top, the study from r²SCAN's energies, in HSE06's gap of 2.6 eV, has (+2/+1) at 0.47 eV; (+1/0) at 1.51 eV. That puts (+2/+1) 2.17 eV and (+1/0) 1.13 eV below HSE06's conduction-band bottom.", "At a charge of +2, with two unpaired electrons and 92% of the atoms' spin on one Ni, it has 4 Se at 2.46 to 2.49 Å and 1 Zn at 2.98 Å. At a charge of +1, with one unpaired electron and 98% of the atoms' spin on one Ni, it has 4 Se at 2.47 Å and 6 Zn at 2.94 to 2.99 Å.", "At a charge of 0 it can rearrange, but the best such structure that was found misses being stable by 0.51 eV where it comes nearest: it has 3 Se at 2.43 Å and 3 Zn at 2.50 Å.", "In DD-RSH-CAM some of the charge is in a band at a charge of +4 and +3, so those are left out.", "The defect's own relaxation in DD-RSH-CAM gained 0.06 eV at +2, 0.29 eV at +1, 0.40 eV at 0, 0.68 eV at −1 and 0.47 eV at −2.", "At a charge of +2 the defect can capture an electron from the conduction-band bottom, which frees 1.81 eV. The atoms then rearrange, by 30.7 amu^½ Å in mass-weighted distance, and give 0.39 eV to phonons, so the emission peaks at 1.42 eV. Of that relaxation, 0.08 eV is the correction for the cell's size, mostly for the ions' polarisation beyond it. The motion and its forces are only those within the cell. An atom moves by 1.5 Å or more, even to the nearest copy of the final structure. Any error in DD-RSH-CAM's gap passes into these energies. So this capture's relaxation may include a step from one well to another, which one pair of parabolas doesn't describe, and no phonon energy, Huang–Rhys factor, barrier or width is given. This isn't the light of a transition within Ni's own d or f shells, which wasn't calculated. This hybrid's light, as it's calculated here, wasn't checked against measurement.", "Where Ni has a partly filled d or f shell, its levels are less sure, since its starting structures and spins come from semilocal functionals, and a hybrid too can misplace such a shell.", "These further numbers aren't settled. By DD-RSH-CAM's own states, at +4, +3, +2, +1, 0, −1 and −2, (+1/0) lies 0.48 eV inside the conduction band."]}, "run_times": ["HSE06 single point, with a search for lower states, in our DFT code, 2 runs (48 to 49 atoms): 452 to 817 s each on 8 vCPUs (AMD EPYC, Intel Xeon).", "HSE06 relaxation, with a search for lower states, in our DFT code, 10 runs (48 to 49 atoms): 89 to 2,182 s each on 8 vCPUs (AMD EPYC, Intel Xeon).", "HSE06 band edges of the host in our DFT code, 2 runs (8 atoms): 18 to 49 s each on 16 vCPUs (Intel Xeon).", "HSE06 relaxation of the host's own cell in our DFT code (8 atoms): 14 s on 8 vCPUs (AMD EPYC).", "DD-RSH-CAM single point, with a search for lower states, in our DFT code, 2 runs (48 to 49 atoms): 459 to 3,738 s each on 8 vCPUs (AMD EPYC, Intel Xeon).", "DD-RSH-CAM relaxation, with a search for lower states, in our DFT code, 11 runs (48 to 49 atoms): 588 to 12,014 s each on 8 vCPUs (AMD EPYC, Intel Xeon).", "DD-RSH-CAM band edges of the host in our DFT code, 2 runs (8 atoms): 22 to 24 s each on 16 vCPUs (Intel Xeon).", "DD-RSH-CAM relaxation of the host's own cell in our DFT code (8 atoms): 32 s on 8 vCPUs (Intel Xeon).", "HSE06 single point of a reference in our DFT code (1 atoms): 94 s on 8 vCPUs (AMD EPYC).", "r²SCAN single point, with a search for lower states, in our DFT code, 4 runs (48 to 49 atoms): 59 to 109 s each on 8 vCPUs (AMD EPYC).", "r²SCAN single point of a reference in our DFT code (1 atoms): 4 s on 8 vCPUs (AMD EPYC).", "G₀W₀ of the host in our DFT code (8 atoms): 28 s on 16 vCPUs (Intel Xeon).", "G₀W₀ of a doped supercell in our DFT code (49 atoms): 186 s on 16 vCPUs (Intel Xeon)."]}